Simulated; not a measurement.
{"formula": "BaCr2O7", "space_group": "C2/c", "property": "refractive index and optical absorption", "method": {"name": "r²SCAN by independent particles, moved to HSE06's gap, without excitons, local fields, phonons or spin–orbit coupling", "program": "dft", "known_error": "In our tests on 54 crystals with direct gaps over 1.2 eV, it missed the refractive index measured below the gap by 3% on average, while Abbe numbers were about a quarter too high, and absorption near the edge was often only half the measured."}, "notes": ["The chromate ion also absorbs light below this gap, by an excitation within the ion, so the gap is no edge of absorption. The onsets and the Abbe number are then too high, and the index too low.", "The onsets share the error of HSE06's gap. We have no test on chromates, and in our tests on 35 oxides of other early transition metals with wide gaps, HSE06 lay 1.0 eV above the measured edge of absorption on average.", "Coordinates of k are in the reciprocal axes of the conventional cell.", "The remaining notes are on the crystal's structure and ground state.", "In a chromate or an alkali metal's vanadate, the gap in r²SCAN can be too wide, as four were by 15 to 23% in our tests."], "structure": {"cell": {"a": 16.26, "b": 16.597, "c": 9.522, "beta": 92.77}, "sites": [["Ba", "4e", 0, 0.0378, 0.25], ["Ba", "4e", 0, 0.4572, 0.25], ["Ba", "8f", 0.2055, 0.2557, 0.2148], ["Cr", "8f", 0.0635, 0.1908, 0.9395], ["Cr", "8f", 0.082, 0.3264, 0.5402], ["Cr", "8f", 0.1712, 0.0796, 0.5009], ["Cr", "8f", 0.1935, 0.4416, 0.9935], ["O", "8f", 0.0257, 0.2465, 0.6073], ["O", "8f", 0.0414, 0.4119, 0.5783], ["O", "8f", 0.0607, 0.1692, 0.1049], ["O", "8f", 0.0653, 0.1107, 0.8476], ["O", "8f", 0.0806, 0.3199, 0.37], ["O", "8f", 0.0961, 0.0227, 0.545], ["O", "8f", 0.1366, 0.1375, 0.3748], ["O", "8f", 0.1372, 0.4021, 0.1121], ["O", "8f", 0.1382, 0.4768, 0.8647], ["O", "8f", 0.1447, 0.245, 0.9197], ["O", "8f", 0.1742, 0.3179, 0.6052], ["O", "8f", 0.2087, 0.1291, 0.633], ["O", "8f", 0.2439, 0.1249, 0.0603], ["O", "8f", 0.2473, 0.0195, 0.4298]], "relaxed_in": "r²SCAN", "starting_structure": "a measured one from the Crystallography Open Database"}, "values": {"refractive_index_at_long_wavelengths": 2.02, "electronic_permittivity": 4.1, "refractive_index_at_589_nm": 2.11, "refractive_index_at_589_nm_by_polarisation": {"at 37° from c": 2.09, "along b": 2.11, "at 40° from a": 2.12}, "birefringence_at_long_wavelengths": 0.027, "birefringence_at_589_nm": 0.029, "abbe_number": 17, "onset_of_direct_absorption_at_1_per_μm_eV": 4.12, "onset_above_band_gap_eV": 0.05, "onset_of_direct_absorption_at_10_per_μm_eV": 4.22, "direct_absorption_at_589_nm_per_μm": 0, "efficiency_of_an_ideal_solar_cell_0.5_μm_thick_by_direct_absorption_percent": 0.0}, "ground_state": {"method": "r²SCAN", "program": "dft", "energy_above_hull_meV_per_atom": 0, "magnetic_order": "none"}, "notes_on_the_results": {"notes": ["Every transition is moved up by 1.14 eV, which makes the least direct gap 4.08 eV, as in HSE06. That is also its band gap, to within 0.02 eV.", "The transition across r²SCAN's least direct gap, at a point near k = (0.83, 0, 0.29), is forbidden or nearly so: its Kane energy 2|p|²/m is under 0.01 eV. The first transition at that point whose mean Kane energy is 1 eV or more lies 0.39 eV higher.", "The polarisations' onsets lie close together: their spread, from where one reaches 1 per μm to where all do, is 0.07 eV.", "Up to 11 eV, the mean ε₂, smoothed by 0.1 eV, has 5 peaks, of which the lowest in energy and the most prominent are 6.0 at 4.7 eV, 4.7 at 7.0 eV, 4.6 at 7.8 eV and 3.2 at 10.0 eV."]}, "run_times": {"this_property": ["HSE06 single point with band energies (80 atoms, 4 k-points, bands at 6 k-points): 99 s on 32 vCPUs (AMD EPYC).", "r²SCAN single point with independent-particle optics (80 atoms, 16 k-points, 701 bands, k·p interpolation between the k-points): 2.8 min on 16 vCPUs (AMD EPYC).", "r²SCAN single point with independent-particle optics (80 atoms, 16 k-points, 1 k-point for the optics, 250 empty bands): 2.4 min on 16 vCPUs (AMD EPYC).", "Together these used 2.3 vCPU-hours."]}}